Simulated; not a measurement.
{"material": "amorphous La₀.₅Sm₀.₅O₁.₀₉N₀.₂₇ on Si", "family": "amorphous insulators on silicon, germanium and other cubic channels", "design": {"channel": "Si", "host": "La", "guest": "Sm", "share": 0.5, "nitrogen": 0.2}, "what": "one periodic stack of amorphous La₀.₅Sm₀.₅O₁.₀₉N₀.₂₇ and Si(001), with two interfaces", "formula": "La22Sm22N14O61Si88", "method": "A stack is periodic, with two abrupt interfaces on Si(001), and has no native oxide, interlayer, hydrogen or fixed charge. The insulator has just enough extra anions to take the electrons of the faces' cut bonds. The insulator was melted and quenched between the faces by the learned potential PET-MAD, with every mass set to 25 u, under restraints that keep the channel whole, its back bonds free of anions, the anions apart and the film unpolarised. Then r²SCAN relaxed it for up to about eight steps at one k-point, with the channel's inner planes held, and lined up the two sides by the potentials at their atoms. The insulator's edges are medians over 6 cells of the glass alone, which PET-MAD quenched and r²SCAN relaxed. They are from PBE0 with 1/ε∞ of exact exchange, in one snapshot of PET-MAD's zero-point and 300 K vibrations. The channel's edges are HSE06's at r²SCAN's lattice, with the valence edge raised as spin–orbit coupling raises r²SCAN's. The code is our DFT code, but for the channel's lattice and spin–orbit shift and the glass's ε∞, which are VASP's.", "check_against_measurements": {"summary": "This method failed its check, against internal photoemission from one group on 12 channels and photoemission from seven groups on silicon. Between channels, a change in the insulator's conduction edge over the channel's valence edge was 0.68 eV off (root mean square), where 0.5 was allowed and predicting no change gives 0.70. A change of insulator was 0.69 eV off for electrons, against 0.64, and 0.87 for holes, against 0.92. Without silica, both were about twice as far off as predicting no change. Against internal photoemission, the conduction edges of insulators other than silica lay 0.5 eV too low on silicon, on average, and 0.5 eV too high on germanium. Barriers for holes were 0.7 eV too high on average, and Al₂O₃'s and HfO₂'s on silicon 0.9 to 2.3 eV too high. Nine of the alloy channels weren't compared, SiGe among them. The channel's gap, which the barrier for electrons subtracts, is unchecked, as are the density, the permittivity and the bonds.", "properties": {}}, "known_limit": "Where our DFT code holds a lanthanide's 4f shell in the core, it uses pslibrary's PAW files with an added f projector. That projector was set by agreement with VASP, so a repeat in VASP isn't wholly independent.", "caveats": ["The potential feels no long-range field, and it sets where the ions near the interface end up, and so the interface's dipole. Melting eight pairs again in r²SCAN moved their mean barriers by up to 0.7 eV, and the standard errors leave that out.", "A stack has a gap if r²SCAN gives it over 0.3 eV at its one k-point. The others are averaged in, and the mean is unsound if they are the majority.", "The learned potential treated Sm as Y. DFT has Sm with its 4f shell in the core, so the edges leave out any 4f levels.", "By our own rule, a cell is partly crystallised if its cations' strongest Bragg peak is over half a perfect crystal's. Glassy ones have 0.15 to 0.4 of it, and some lie between.", "The hybrid's gaps of these glasses can miss those of real films by about 2 eV either way. Silica's is 9.9 eV against a measured 8.9 (Afanas'ev and Stesmans, 2000)."], "against_photoemission": "This very pair wasn't compared. In the check's AlLaO₃ on Si, the insulator's conduction edge over the channel's valence edge is within 0.1 eV of one group's measured value, and the barrier for holes is 0.36 eV above what follows from that group's gap of the insulator. In the check's LaLuO₃ on Si, the insulator's conduction edge over the channel's valence edge is 0.12 eV below one group's measured value, and the barrier for holes is 0.21 eV above what follows from that group's gap of the insulator. In the check's LaScO₃ on Si, the insulator's conduction edge over the channel's valence edge is 0.18 eV below one group's measured value, and the barrier for holes is within 0.1 eV of what follows from that group's gap of the insulator. Nitrogen moves the valence edge, and this design may miss by another amount.", "this_stack": {"electron_barrier_ev": 0.893, "hole_barrier_ev": 1.392, "r2scan_gap_at_one_k_point_ev": 1.131}, "mean_of_all_stacks": {"electron_barrier_ev": 1.211, "hole_barrier_ev": 1.074, "percent_with_a_gap": 90.0}, "partly_crystallised": false, "strongest_bragg_peak_of_the_cations": 0.305, "mean_atom_of_the_channel_faces": {"bonds_to_insulator_anions": 2.0, "bonds_to_insulator_cations": 0.0, "bonds_along_the_face": 0.0, "share_with_under_four_bonds": 0.0}, "largest_force_left_ev_angstrom": 0.177, "quench_ps": 13.8, "structure_from_learned_potential": {"lattice_angstrom": [[10.88, 0.0, 0.0], [0.0, 10.88, 0.0], [0.0, 0.0, 32.12]], "sites_fractional": [["Si", 0.022, 0.0217, 0.4261], ["Si", 0.2353, 0.2205, 0.4226], ["Si", 0.0238, 0.5089, 0.425], ["Si", 0.2181, 0.7395, 0.4257], ["Si", 0.5227, 0.0165, 0.4224], ["Si", 0.7192, 0.2494, 0.4296], ["Si", 0.5203, 0.5154, 0.4254], ["Si", 0.7423, 0.7167, 0.4267], ["Si", 0.132, 0.3715, 0.3821], ["Si", 0.376, 0.116, 0.3798], ["Si", 0.1196, 0.8783, 0.3808], ["Si", 0.3723, 0.6291, 0.3865], ["Si", 0.6223, 0.3781, 0.3806], ["Si", 0.8727, 0.135, 0.3868], ["Si", 0.6362, 0.8706, 0.3844], ["Si", 0.8769, 0.6125, 0.3819], ["Si", 0.9984, 0.2512, 0.3406], ["Si", 0.2485, 0.9966, 0.3379], ["Si", 0.9957, 0.7481, 0.3394], ["Si", 0.2542, 0.5016, 0.3404], ["Si", 0.4973, 0.2499, 0.339], ["Si", 0.7555, 0.0022, 0.3414], ["Si", 0.5008, 0.7515, 0.3416], ["Si", 0.7498, 0.4974, 0.3382], ["Si", 0.125, 0.125, 0.2964], ["Si", 0.375, 0.375, 0.2964], ["Si", 0.125, 0.625, 0.2964], ["Si", 0.375, 0.875, 0.2964], ["Si", 0.625, 0.125, 0.2964], ["Si", 0.875, 0.375, 0.2964], ["Si", 0.625, 0.625, 0.2964], ["Si", 0.875, 0.875, 0.2964], ["Si", 0.0, 0.0, 0.254], ["Si", 0.25, 0.25, 0.254], ["Si", 0.0, 0.5, 0.254], ["Si", 0.25, 0.75, 0.254], ["Si", 0.5, 0.0, 0.254], ["Si", 0.75, 0.25, 0.254], ["Si", 0.5, 0.5, 0.254], ["Si", 0.75, 0.75, 0.254], ["Si", 0.125, 0.375, 0.2117], ["Si", 0.375, 0.125, 0.2117], ["Si", 0.125, 0.875, 0.2117], ["Si", 0.375, 0.625, 0.2117], ["Si", 0.625, 0.375, 0.2117], ["Si", 0.875, 0.125, 0.2117], ["Si", 0.625, 0.875, 0.2117], ["Si", 0.875, 0.625, 0.2117], ["Si", 0.0, 0.25, 0.1694], ["Si", 0.25, 0.0, 0.1694], ["Si", 0.0, 0.75, 0.1694], ["Si", 0.25, 0.5, 0.1694], ["Si", 0.5, 0.25, 0.1694], ["Si", 0.75, 0.0, 0.1694], ["Si", 0.5, 0.75, 0.1694], ["Si", 0.75, 0.5, 0.1694], ["Si", 0.125, 0.125, 0.127], ["Si", 0.375, 0.375, 0.127], ["Si", 0.125, 0.625, 0.127], ["Si", 0.375, 0.875, 0.127], ["Si", 0.625, 0.125, 0.127], ["Si", 0.875, 0.375, 0.127], ["Si", 0.625, 0.625, 0.127], ["Si", 0.875, 0.875, 0.127], ["Si", 0.9978, 0.0014, 0.0848], ["Si", 0.249, 0.2517, 0.084], ["Si", 0.0026, 0.4995, 0.0832], ["Si", 0.2497, 0.7494, 0.0844], ["Si", 0.5018, 0.0008, 0.0827], ["Si", 0.7526, 0.2471, 0.0824], ["Si", 0.5057, 0.4965, 0.0837], ["Si", 0.7477, 0.7548, 0.085], ["Si", 0.1284, 0.3756, 0.0387], ["Si", 0.374, 0.1274, 0.0413], ["Si", 0.1253, 0.8785, 0.0437], ["Si", 0.3752, 0.6213, 0.0428], ["Si", 0.6388, 0.38, 0.0387], ["Si", 0.8793, 0.1228, 0.039], ["Si", 0.634, 0.8819, 0.0384], ["Si", 0.8791, 0.636, 0.0446], ["Si", 0.0226, 0.2294, 0.9957], ["Si", 0.2242, 0.0189, 0.9998], ["Si", 0.9846, 0.774, 0.001], ["Si", 0.2817, 0.4773, 0.997], ["Si", 0.4864, 0.2714, 0.0006], ["Si", 0.7903, 0.977, 0.9894], ["Si", 0.5217, 0.7261, 0.0038], ["Si", 0.7533, 0.538, 0.9964], ["O", 0.9919, 0.4512, 0.4698], ["N", 0.6149, 0.1322, 0.4398], ["Sm", 0.6861, 0.0419, 0.8632], ["La", 0.0905, 0.2858, 0.6363], ["O", 0.0775, 0.487, 0.663], ["Sm", 0.0239, 0.4873, 0.9417], ["O", 0.4658, 0.464, 0.8157], ["O", 0.2272, 0.7136, 0.6372], ["La", 0.5023, 0.9891, 0.9517], ["O", 0.614, 0.7603, 0.6391], ["O", 0.0905, 0.0431, 0.7745], ["N", 0.6279, 0.3514, 0.7538], ["La", 0.0757, 0.5422, 0.8159], ["O", 0.8819, 0.6963, 0.6369], ["La", 0.7672, 0.0661, 0.4967], ["O", 0.2986, 0.2682, 0.4656], ["La", 0.7421, 0.2997, 0.9357], ["O", 0.6269, 0.6247, 0.9887], ["Sm", 0.6136, 0.6361, 0.9138], ["O", 0.7306, 0.9965, 0.6032], ["Sm", 0.4252, 0.1585, 0.6874], ["O", 0.114, 0.6349, 0.5327], ["N", 0.2125, 0.3492, 0.8267], ["O", 0.6119, 0.0728, 0.7043], ["O", 0.2344, 0.7991, 0.472], ["N", 0.8926, 0.8696, 0.9715], ["O", 0.5802, 0.4459, 0.8973], ["La", 0.6635, 0.3803, 0.831], ["O", 0.8294, 0.8675, 0.729], ["O", 0.3764, 0.1329, 0.7562], ["N", 0.382, 0.9669, 0.6773], ["N", 0.0528, 0.5904, 0.8834], ["Sm", 0.2805, 0.9423, 0.7438], ["O", 0.8132, 0.2132, 0.8718], ["Sm", 0.4072, 0.83, 0.5107], ["La", 0.4328, 0.681, 0.6028], ["La", 0.2489, 0.748, 0.9254], ["O", 0.1627, 0.0817, 0.5959], ["O", 0.4627, 0.9557, 0.4638], ["O", 0.4148, 0.6648, 0.8775], ["La", 0.0117, 0.2176, 0.8146], ["O", 0.0511, 0.6886, 0.9651], ["Sm", 0.3556, 0.3377, 0.7787], ["O", 0.6476, 0.9467, 0.8029], ["O", 0.0876, 0.351, 0.5603], ["O", 0.5401, 0.2079, 0.9586], ["La", 0.5378, 0.5577, 0.7446], ["La", 0.959, 0.023, 0.5904], ["O", 0.9159, 0.4125, 0.7954], ["La", 0.192, 0.1799, 0.5306], ["Sm", 0.229, 0.9156, 0.6392], ["Sm", 0.4824, 0.8051, 0.8226], ["O", 0.57, 0.5012, 0.584], ["N", 0.3689, 0.2774, 0.5456], ["La", 0.0569, 0.6086, 0.5988], ["La", 0.267, 0.4908, 0.5199], ["O", 0.4351, 0.8042, 0.7514], ["N", 0.5576, 0.1927, 0.8322], ["La", 0.6404, 0.5776, 0.5197], ["Sm", 0.0053, 0.764, 0.4962], ["O", 0.8255, 0.5263, 0.5598], ["La", 0.7135, 0.5347, 0.6408], ["Sm", 0.0839, 0.9061, 0.828], ["O", 0.6287, 0.6831, 0.7942], ["Sm", 0.7552, 0.7994, 0.5913], ["Sm", 0.7907, 0.7983, 0.8048], ["La", 0.5805, 0.8621, 0.7028], ["N", 0.7452, 0.2947, 0.4803], ["O", 0.9717, 0.9572, 0.4686], ["O", 0.4779, 0.7631, 0.9564], ["Sm", 0.8189, 0.3824, 0.7344], ["O", 0.1206, 0.094, 0.861], ["O", 0.0944, 0.8605, 0.8962], ["O", 0.8448, 0.1746, 0.753], ["N", 0.8083, 0.5231, 0.9472], ["Sm", 0.432, 0.3598, 0.6037], ["O", 0.109, 0.6339, 0.4376], ["La", 0.3658, 0.4561, 0.8779], ["O", 0.811, 0.7357, 0.4713], ["O", 0.7358, 0.0412, 0.9457], ["O", 0.5908, 0.1064, 0.5312], ["O", 0.1167, 0.8947, 0.6998], ["O", 0.2993, 0.3083, 0.6602], ["O", 0.9348, 0.8309, 0.5563], ["O", 0.2407, 0.5242, 0.9504], ["O", 0.7749, 0.5794, 0.7138], ["O", 0.8838, 0.9325, 0.8523], ["O", 0.6097, 0.7826, 0.5451], ["O", 0.293, 0.9047, 0.8152], ["Sm", 0.5279, 0.0314, 0.5869], ["O", 0.742, 0.7256, 0.8741], ["La", 0.3599, 0.0939, 0.8447], ["Sm", 0.6371, 0.1392, 0.768], ["N", 0.9576, 0.1195, 0.6577], ["O", 0.3744, 0.8991, 0.5745], ["O", 0.29, 0.9425, 0.9615], ["O", 0.8071, 0.3605, 0.6638], ["O", 0.3873, 0.3758, 0.9846], ["Sm", 0.9237, 0.7471, 0.9049], ["La", 0.7428, 0.1667, 0.6562], ["La", 0.945, 0.7087, 0.7059], ["O", 0.4886, 0.4528, 0.4707], ["O", 0.5344, 0.1935, 0.6284], ["O", 0.414, 0.6384, 0.527], ["O", 0.624, 0.6231, 0.44], ["N", 0.1206, 0.1161, 0.9797], ["N", 0.4954, 0.9638, 0.8818], ["La", 0.999, 0.0652, 0.9174], ["O", 0.1287, 0.1232, 0.4421], ["N", 0.9569, 0.2838, 0.9512], ["Sm", 0.9032, 0.3688, 0.5235], ["O", 0.9939, 0.7413, 0.7923], ["Sm", 0.278, 0.5183, 0.6743], ["Sm", 0.5018, 0.2508, 0.4918], ["Sm", 0.9632, 0.0256, 0.7214], ["O", 0.9167, 0.1615, 0.5388], ["O", 0.2912, 0.5066, 0.5956], ["O", 0.4834, 0.5433, 0.6665], ["O", 0.3157, 0.4928, 0.7394]]}, "structure_after_r2scan": {"lattice_angstrom": [[10.88, 0.0, 0.0], [0.0, 10.88, 0.0], [0.0, 0.0, 32.12]], "sites_fractional": [["Si", 0.0153, 0.0232, 0.4263], ["Si", 0.2267, 0.2235, 0.4184], ["Si", 0.0233, 0.5024, 0.4214], ["Si", 0.2188, 0.7337, 0.4229], ["Si", 0.5171, 0.0214, 0.4199], ["Si", 0.7172, 0.2469, 0.4311], ["Si", 0.5173, 0.5149, 0.4217], ["Si", 0.7387, 0.7158, 0.4255], ["Si", 0.127, 0.3696, 0.3774], ["Si", 0.3751, 0.1218, 0.3775], ["Si", 0.1156, 0.8776, 0.3814], ["Si", 0.3719, 0.6285, 0.3835], ["Si", 0.6239, 0.3748, 0.3804], ["Si", 0.8697, 0.1372, 0.3871], ["Si", 0.6298, 0.8684, 0.3848], ["Si", 0.8752, 0.6129, 0.3815], ["Si", 0.9942, 0.2467, 0.3387], ["Si", 0.2468, 0.9957, 0.3379], ["Si", 0.9951, 0.7476, 0.3391], ["Si", 0.2531, 0.501, 0.3385], ["Si", 0.4983, 0.2516, 0.3376], ["Si", 0.7526, 0.002, 0.342], ["Si", 0.501, 0.751, 0.3401], ["Si", 0.7492, 0.4965, 0.3378], ["Si", 0.125, 0.125, 0.2964], ["Si", 0.375, 0.375, 0.2964], ["Si", 0.125, 0.625, 0.2964], ["Si", 0.375, 0.875, 0.2964], ["Si", 0.625, 0.125, 0.2964], ["Si", 0.875, 0.375, 0.2964], ["Si", 0.625, 0.625, 0.2964], ["Si", 0.875, 0.875, 0.2964], ["Si", 0.0, 0.0, 0.254], ["Si", 0.25, 0.25, 0.254], ["Si", 0.0, 0.5, 0.254], ["Si", 0.25, 0.75, 0.254], ["Si", 0.5, 0.0, 0.254], ["Si", 0.75, 0.25, 0.254], ["Si", 0.5, 0.5, 0.254], ["Si", 0.75, 0.75, 0.254], ["Si", 0.125, 0.375, 0.2117], ["Si", 0.375, 0.125, 0.2117], ["Si", 0.125, 0.875, 0.2117], ["Si", 0.375, 0.625, 0.2117], ["Si", 0.625, 0.375, 0.2117], ["Si", 0.875, 0.125, 0.2117], ["Si", 0.625, 0.875, 0.2117], ["Si", 0.875, 0.625, 0.2117], ["Si", 0.0, 0.25, 0.1694], ["Si", 0.25, 0.0, 0.1694], ["Si", 0.0, 0.75, 0.1694], ["Si", 0.25, 0.5, 0.1694], ["Si", 0.5, 0.25, 0.1694], ["Si", 0.75, 0.0, 0.1694], ["Si", 0.5, 0.75, 0.1694], ["Si", 0.75, 0.5, 0.1694], ["Si", 0.125, 0.125, 0.127], ["Si", 0.375, 0.375, 0.127], ["Si", 0.125, 0.625, 0.127], ["Si", 0.375, 0.875, 0.127], ["Si", 0.625, 0.125, 0.127], ["Si", 0.875, 0.375, 0.127], ["Si", 0.625, 0.625, 0.127], ["Si", 0.875, 0.875, 0.127], ["Si", 0.9983, 0.0004, 0.0852], ["Si", 0.2487, 0.2517, 0.0843], ["Si", 0.0031, 0.4994, 0.0839], ["Si", 0.2491, 0.7495, 0.085], ["Si", 0.5018, 0.0011, 0.0836], ["Si", 0.7526, 0.2464, 0.0831], ["Si", 0.5051, 0.4959, 0.0846], ["Si", 0.7486, 0.7533, 0.0856], ["Si", 0.1264, 0.3755, 0.0394], ["Si", 0.374, 0.1264, 0.0424], ["Si", 0.1263, 0.8777, 0.0442], ["Si", 0.3726, 0.6196, 0.0442], ["Si", 0.6376, 0.379, 0.0401], ["Si", 0.8784, 0.1216, 0.0398], ["Si", 0.6342, 0.8827, 0.0399], ["Si", 0.8797, 0.6339, 0.0454], ["Si", 0.0215, 0.2278, 0.9971], ["Si", 0.225, 0.02, 0.0011], ["Si", 0.9851, 0.7723, 0.0023], ["Si", 0.281, 0.4752, 0.9982], ["Si", 0.4862, 0.2704, 0.0023], ["Si", 0.7891, 0.9759, 0.9912], ["Si", 0.52, 0.726, 0.0072], ["Si", 0.7498, 0.5345, 0.9988], ["O", 0.9956, 0.4389, 0.466], ["N", 0.6249, 0.1201, 0.4384], ["Sm", 0.693, 0.0254, 0.8657], ["La", 0.0813, 0.2874, 0.6366], ["O", 0.0645, 0.494, 0.6684], ["Sm", 0.0194, 0.4826, 0.9415], ["O", 0.4615, 0.4528, 0.8173], ["O", 0.2156, 0.7159, 0.6356], ["La", 0.5017, 0.9872, 0.9539], ["O", 0.6013, 0.8061, 0.6275], ["O", 0.0908, 0.0382, 0.7743], ["N", 0.6219, 0.3401, 0.7519], ["La", 0.0753, 0.5327, 0.815], ["O", 0.8693, 0.6862, 0.6364], ["La", 0.7541, 0.0708, 0.5041], ["O", 0.2794, 0.2845, 0.4608], ["La", 0.7399, 0.293, 0.935], ["O", 0.6261, 0.6253, 0.9927], ["Sm", 0.6056, 0.6284, 0.9171], ["O", 0.7508, 0.9975, 0.5868], ["Sm", 0.4305, 0.159, 0.6866], ["O", 0.1001, 0.614, 0.5283], ["N", 0.2086, 0.3463, 0.8299], ["O", 0.6256, 0.0598, 0.6975], ["O", 0.2369, 0.7883, 0.4699], ["N", 0.8917, 0.8693, 0.9742], ["O", 0.5816, 0.4322, 0.8968], ["La", 0.6598, 0.3734, 0.8301], ["O", 0.8156, 0.8492, 0.7273], ["O", 0.3923, 0.1151, 0.7569], ["N", 0.3755, 0.9667, 0.6745], ["N", 0.031, 0.5874, 0.8808], ["Sm", 0.2852, 0.9277, 0.7433], ["O", 0.829, 0.2, 0.8719], ["Sm", 0.4134, 0.8463, 0.5085], ["La", 0.4185, 0.6804, 0.6009], ["La", 0.2509, 0.7466, 0.9293], ["O", 0.164, 0.107, 0.5916], ["O", 0.4284, 0.9938, 0.4598], ["O", 0.4053, 0.6532, 0.881], ["La", 0.0019, 0.2085, 0.8167], ["O", 0.051, 0.6867, 0.9664], ["Sm", 0.3495, 0.3264, 0.7793], ["O", 0.6479, 0.9304, 0.8037], ["O", 0.0647, 0.3673, 0.5664], ["O", 0.5413, 0.2075, 0.9604], ["La", 0.5339, 0.5539, 0.7455], ["La", 0.9689, 0.0202, 0.5851], ["O", 0.9162, 0.4063, 0.7938], ["La", 0.1664, 0.2028, 0.527], ["Sm", 0.2132, 0.9216, 0.6375], ["Sm", 0.4869, 0.79, 0.8269], ["O", 0.5574, 0.5011, 0.5849], ["N", 0.3467, 0.2997, 0.5385], ["La", 0.0604, 0.6036, 0.5967], ["La", 0.2631, 0.4977, 0.508], ["O", 0.4474, 0.7904, 0.7499], ["N", 0.5619, 0.1832, 0.8342], ["La", 0.6146, 0.5694, 0.5171], ["Sm", 0.0085, 0.7628, 0.4923], ["O", 0.8037, 0.5568, 0.5566], ["La", 0.7056, 0.5325, 0.6409], ["Sm", 0.0889, 0.893, 0.8282], ["O", 0.633, 0.6538, 0.7981], ["Sm", 0.7664, 0.7791, 0.5811], ["Sm", 0.7923, 0.7797, 0.8023], ["La", 0.59, 0.8461, 0.699], ["N", 0.7272, 0.2964, 0.4826], ["O", 0.9666, 0.969, 0.4708], ["O", 0.473, 0.7613, 0.96], ["Sm", 0.8176, 0.3704, 0.7318], ["O", 0.1214, 0.0869, 0.8617], ["O", 0.0983, 0.8577, 0.8988], ["O", 0.8435, 0.1641, 0.7569], ["N", 0.7995, 0.5184, 0.9491], ["Sm", 0.4176, 0.3514, 0.5995], ["O", 0.1169, 0.6204, 0.435], ["La", 0.3628, 0.4425, 0.8801], ["O", 0.8081, 0.7378, 0.4697], ["O", 0.7354, 0.0383, 0.9472], ["O", 0.5548, 0.0769, 0.5304], ["O", 0.1101, 0.8759, 0.7006], ["O", 0.2924, 0.3091, 0.6621], ["O", 0.9621, 0.8204, 0.5577], ["O", 0.2401, 0.5214, 0.9515], ["O", 0.7617, 0.5708, 0.712], ["O", 0.8876, 0.9144, 0.8525], ["O", 0.6014, 0.7815, 0.5373], ["O", 0.3009, 0.8937, 0.8163], ["Sm", 0.5295, 0.9948, 0.593], ["O", 0.7193, 0.7393, 0.8759], ["La", 0.3626, 0.0834, 0.8473], ["Sm", 0.6298, 0.1223, 0.7674], ["N", 0.959, 0.1045, 0.6549], ["O", 0.3567, 0.8868, 0.5745], ["O", 0.2893, 0.944, 0.9625], ["O", 0.8068, 0.3539, 0.6568], ["O", 0.3869, 0.3739, 0.9856], ["Sm", 0.9139, 0.7502, 0.9059], ["La", 0.7457, 0.1595, 0.6467], ["La", 0.9496, 0.6924, 0.7043], ["O", 0.4758, 0.4526, 0.4659], ["O", 0.5335, 0.1843, 0.6243], ["O", 0.4044, 0.64, 0.5249], ["O", 0.6216, 0.6203, 0.4379], ["N", 0.1243, 0.1198, 0.9809], ["N", 0.4929, 0.9549, 0.8847], ["La", 0.0044, 0.064, 0.9192], ["O", 0.1249, 0.1244, 0.4387], ["N", 0.9522, 0.2772, 0.9527], ["Sm", 0.8916, 0.3869, 0.5227], ["O", 0.0001, 0.7283, 0.7857], ["Sm", 0.271, 0.5253, 0.6759], ["Sm", 0.4793, 0.2313, 0.4865], ["Sm", 0.9542, 0.0113, 0.7215], ["O", 0.9167, 0.1743, 0.5384], ["O", 0.2799, 0.5072, 0.5997], ["O", 0.4881, 0.5824, 0.6699], ["O", 0.3148, 0.4921, 0.742]]}, "definitions": "The barrier for holes is the channel's valence edge less the insulator's, and that for electrons is the insulator's conduction edge less the channel's. By our own rule, the glass's valence edge passes over one filled level for every 20 anions, which in oxides usually puts it 0.2 to 0.7 eV under the highest, and with nitrogen can put it further. Its conduction edge passes over up to as many empty levels that are spread over fewer than ten atoms.", "run_times": ["r²SCAN and HSE06 on the channel's crystal in our DFT code (8 atoms): 26 s on 16 vCPUs (Intel Xeon).", "melt, quench and vibrations of the glass with PET-MAD, 6 runs (90 atoms): 851 to 1,238 s each on 4 vCPUs (AMD EPYC, Intel Xeon).", "r²SCAN relaxation of the glass in our DFT code, 6 runs (90 atoms): 146 to 1,116 s each on 16 vCPUs (AMD EPYC, Intel Xeon).", "levels of the glass in our DFT code, once with HSE06 and twice with dielectric-dependent PBE0, 6 runs (90 atoms): 323 to 559 s each on 16 vCPUs (AMD EPYC).", "melt and quench of the insulator on the channel with PET-MAD, 10 runs (207 atoms): 811 to 1,069 s each on 16 vCPUs (AMD EPYC, Intel Xeon).", "r²SCAN relaxation of the stack in our DFT code, 10 runs (207 atoms): 183 to 457 s each on 16 vCPUs (AMD EPYC, Intel Xeon)."]}